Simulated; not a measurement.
{"formula": "Y5Sn3", "space_group": "P6_3/mcm", "property": "relaxed structure and ground state", "method": {"name": "vdW-DF-cx", "program": "VASP 6.6.1", "in_general": "The crystal is relaxed with density functional theory in VASP, a plane-wave PAW code, using vdW-DF-cx, a nonlocal van der Waals functional, with spin. DFT starts from a learned potential's guess (PET-MAD or PET-OMat) where that lies near the starting structure, and from the starting structure too where the guess goes far. A few collinear magnetic orders are tried wherever a moment survives, and the relaxation keeps the starting symmetry unless such an order lowers it. All this is at 0 K, for perfectly ordered crystals, without zero-point energy, spin–orbit coupling or a Hubbard U. VASP gives the energies, forces and stresses, and our own optimiser moves the atoms and the cell, with the stress corrected for the finite cutoff."}, "values": {"volume_Å3_per_atom": 27.64, "density_g_per_cm3": 6.01, "formation_energy_eV_per_atom": -0.833, "band_gap_eV": 0.0, "magnetic_order": "none"}, "structure": {"cell": {"a": 8.875, "c": 6.484}, "sites": [["Y", "4d", "1/3", "2/3", 0], ["Y", "6g", 0.2385, 0, 0.25], ["Sn", "6g", 0.6046, 0, 0.25]], "relaxed_in": "vdW-DF-cx", "starting_structure": "a measured one from the Crystallography Open Database", "before_relaxation": {"space_group": "P6_3/mcm", "cell": {"a": 8.902, "c": 6.536}, "sites": [["Y", "4d", "1/3", "2/3", 0], ["Y", "6g", 0.25, 0, 0.25], ["Sn", "6g", 0.61, 0, 0.25]]}}, "measured": ["Measured at an unlisted temperature: a = 8.902 Å and c = 6.536 Å (Acta Chemica Scandinavica 18, 2394, 1964; COD 1527516). The relaxed volume is 1.4% smaller. In the measured cell, the relaxed fractional coordinates put every atom within 0.11 Å of its measured place."], "notes_on_the_results": {"notes": ["Relaxed Y₅Sn₃: space group P6_3/mcm, 16 atoms in the primitive cell, 27.64 Å³ per atom, 6.01 g/cm³", "Neighbours: Y1 has 6 Sn at 3.17 Å and 8 Y (2 at 3.24 and 6 at 3.82 Å). Y2 has 5 Sn (2 at 3.06, 1 at 3.25 and 2 at 3.53 Å) and 10 Y (2 at 3.67, 4 at 3.82 and 4 at 3.87 Å). Sn has 9 Y at 3.06 to 3.53 Å. The shortest Sn–Sn distance is 3.74 Å.", "Formation energy: −0.833 eV per atom, from hcp Y (space group P6_3/mmc) and white Sn (space group I4_1/amd; vdW-DF-cx puts this form 56 meV per atom lower than grey Sn).", "Magnetism: no moments. No lower state came from starting with parallel spins.", "Band gap (vdW-DF-cx): none, so it is a metal. The density of states at the Fermi level, averaged over about 0.1 eV, is 0.56 per eV per atom."]}, "run_times": {"this_calculation": ["VASP, vdW-DF-cx single point, 4 runs (16 atoms): from 1.8 min (80 k-points, light settings) to 69 min (80 k-points, spin-polarised, light settings) on 32 vCPUs (Intel Xeon), summing to 1.7 h.", "The learned potential PET-OMat, finite-difference Hessian to precondition DFT's relaxation, 2 runs (16 atoms): 8 to 11 s each on 4 vCPUs (AMD EPYC).", "VASP, vdW-DF-cx relaxation, 2 runs (16 atoms): 11 min (150 k-points, 4 steps) and 19 min (80 k-points, 8 steps) on 32 vCPUs.", "VASP, vdW-DF-cx single point with band energies (16 atoms, 150 k-points, bands at 35 k-points): 5.8 min on 32 vCPUs (Intel Xeon).", "Together these used 74 vCPU-hours."]}}